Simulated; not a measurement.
{"formula": "HfSiO4", "space_group": "I4_1/amd", "property": "a dopant's or impurity's charge states, levels and formation energy", "of": {"defect": "Sr on Si's site"}, "series": ["Guests on Si's site in HfSiO4 (I4_1/amd)", "Sr on Si's site in different crystals"], "results": {"r²SCAN": {"method": {"name": "r²SCAN supercell at one k-point, searched from several starting structures in PBEsol, corrected for its size, and set against HSE06's band edges", "program": "VASP 6.6.1 for the supercells and the alignment of the band edges, and our DFT code for the host's permittivities, gap in HSE06 and competing phases, with our own scripts for the search, the relaxations and the size correction", "known_error": "As it's run here, against 16 measured levels of s and p elements on a site (12 in Si or Ge), this method was 0.09 eV off on average, or 7% of the gap (34% at worst), where guessing mid-gap is 31% off. That passed our mark. It gave no value for 2 more. The tests of the method as it's run here weren't blind: the calculation, and our rules for which values count, were refined after results on those cases had been seen, though nothing was fitted to them. Formation energies were checked only for 8 interstitial 3d metals in Si, and were 0.43 eV (16%) from measured ones on average, and mostly too low.", "formation_energies": "They are VASP's, and aren't shifted to our DFT code's, since no repeat in that code gave one. Only one of the host's elements is set by our DFT code's formation energy of the host. VASP's PAW files here are lighter, and on 247 binary compounds such files' formation energies differed from our DFT code's by 2% on average, but by up to 0.6 eV an ion in oxides."}, "values": {"stable_charges": null, "transition_levels": null, "formation_energy_with_fermi_level_at_valence_band_top_eV": null, "formation_energy_with_fermi_level_in_mid_gap_eV": null}}, "HSE06": {"method": {"name": "HSE06 supercell at one k-point, with the atoms relaxed from where r²SCAN left them after a search in PBEsol, and corrected for its size", "program": "Our DFT code, after the semilocal runs in VASP 6.6.1, with our own scripts for the search, the relaxations and the size correction", "known_error": "As it's run here, against 18 measured levels of s and p elements on a site (13 in Si or Ge), this method was 0.08 eV off on average, or 9% of the gap (36% at worst), and mostly too high, where guessing mid-gap is 32% off. That passed our mark. The tests of the method as it's run here weren't blind: the calculation, and our rules for which values count, were refined after results on those cases had been seen, though nothing was fitted to them."}, "values": {"stable_charges": null, "transition_levels": null}}, "DD-RSH-CAM": {"method": {"name": "DD-RSH-CAM supercell at one k-point, with the atoms relaxed from where r²SCAN left them after a search in PBEsol, and corrected for its size", "program": "Our DFT code, after the semilocal runs in VASP 6.6.1, with our own scripts for the search, the relaxations and the size correction", "known_error": "As it's run here, against 16 measured levels of s and p elements on a site (13 in Si or Ge), this method was 0.10 eV off on average, or 10% of the gap (42% at worst), and mostly too high, where guessing mid-gap is 31% off. That passed our mark. It gave no value for 2 more. The tests of the method as it's run here weren't blind: the calculation, and our rules for which values count, were refined after results on those cases had been seen, though nothing was fitted to them."}, "values": {"stable_charges": null, "transition_levels": null}}}, "explaining_quantities": {"about": "These are for the first supercell, and the charges that came out stable, except those whose energy is only an estimate. Each functional relaxes from the last one's structure, and stops once it's predicted to gain under 8 meV more (16 in r²SCAN, after its first step), so distances may be a few hundredths of an Å off its own minimum, or still the last one's. One k-point can split bonds that should be equal, by as much as 6% for a soft centre in a narrow gap, and so a splitting of that size doesn't show a real distortion. A guest's move off its site may be false too. Orbitals are Kohn–Sham ones at the supercell's one k-point, which misses the band edges, and count from that functional's own valence-band top with no correction for the cell's charge, so they aren't transition levels. The nearest atoms needn't all be bonded.", "host_band_edges_on_r²SCAN's_structure_with_the_mean_potentials_aligned": {"r²SCAN": {"valence_band_top_eV": 0.0, "conduction_band_bottom_eV": 5.95}, "HSE06": {"valence_band_top_eV": -0.82, "conduction_band_bottom_eV": 6.43}}, "r²SCAN": {"moments_and_shares": "within VASP's atomic spheres", "nearest_atoms_of_the_replaced_atom_Å": {"O": [1.63, 1.63, 1.63, 1.63]}, "by_charge": {"+4": {"is_settled": false, "nearest_atoms_Å": {"O": [2.35, 2.35, 2.52, 2.53, 2.55, 2.55, 2.91, 2.91]}, "guest_off_its_site_Å": 1.03, "largest_move_of_a_host_atom_Å": 1.2, "the_cell's_moment_μB": 2, "moment_on_the_guest_μB": -0.01, "highest_filled_orbital": {"eV": 0.08, "percent_on_the_guest": 0}, "lowest_empty_orbital": {"eV": 0.72, "percent_on_the_guest": 1}}, "+3": {"is_settled": false, "nearest_atoms_Å": {"O": [2.31, 2.31, 2.52, 2.53, 2.62, 2.62]}, "guest_off_its_site_Å": 0.93, "largest_move_of_a_host_atom_Å": 1.2, "the_cell's_moment_μB": 1, "moment_on_the_guest_μB": -0.01, "highest_filled_orbital": {"eV": 0.29, "percent_on_the_guest": 1}, "lowest_empty_orbital": {"eV": 0.55, "percent_on_the_guest": 0}}, "+2": {"is_settled": false, "nearest_atoms_Å": {"O": [2.28, 2.28, 2.52, 2.53, 2.69, 2.69]}, "guest_off_its_site_Å": 0.83, "largest_move_of_a_host_atom_Å": 1.19, "the_cell's_moment_μB": 0, "highest_filled_orbital": {"eV": 0.29, "percent_on_the_guest": 0}, "lowest_empty_orbital": {"eV": 3.45, "percent_on_the_guest": 9}}, "+1": {"is_settled": false, "nearest_atoms_Å": {"O": [2.25, 2.25, 2.29, 2.44, 2.7]}, "guest_off_its_site_Å": 0.82, "largest_move_of_a_host_atom_Å": 1.32, "the_cell's_moment_μB": 1, "moment_on_the_guest_μB": 0.04, "highest_filled_orbital": {"eV": 0.31, "percent_on_the_guest": 0}, "lowest_empty_orbital": {"eV": 1.57, "percent_on_the_guest": 7}}, "0": {"is_settled": false, "nearest_atoms_Å": {"O": [2.19, 2.21, 2.29, 2.4]}, "guest_off_its_site_Å": 0.8, "largest_move_of_a_host_atom_Å": 1.4, "the_cell's_moment_μB": 0, "highest_filled_orbital": {"eV": 0.45, "percent_on_the_guest": 1}, "lowest_empty_orbital": {"eV": 4.0, "percent_on_the_guest": 7}}, "-1": {"is_settled": false, "nearest_atoms_Å": {"O": [2.15, 2.19, 2.23, 2.31]}, "guest_off_its_site_Å": 0.79, "largest_move_of_a_host_atom_Å": 1.0, "percent_of_the_trapped_carrier_on_the_guest": 6}, "-2": {"is_settled": false, "nearest_atoms_Å": {"O": [2.17, 2.2, 2.21, 2.3]}, "guest_off_its_site_Å": 0.75, "largest_move_of_a_host_atom_Å": 0.99, "the_cell's_moment_μB": 0, "highest_filled_orbital": {"eV": 1.03, "percent_on_the_guest": 6}, "lowest_empty_orbital": {"eV": 5.89, "percent_on_the_guest": 1}}}}, "HSE06": {"moments_and_shares": "Hirshfeld's and Voronoi's, in our DFT code", "nearest_atoms_of_the_replaced_atom_Å": {"O": [1.62, 1.62, 1.62, 1.62]}, "by_charge": {"+4": {"is_settled": false, "nearest_atoms_Å": {"O": [2.36, 2.36, 2.52, 2.52, 2.56, 2.56, 2.89, 2.89]}, "guest_off_its_site_Å": 1.07, "largest_move_of_a_host_atom_Å": 1.24, "the_cell's_moment_μB": 2, "moment_on_the_guest_μB": 0.02, "highest_filled_orbital": {"eV": 0.09, "percent_on_the_guest": 0}, "lowest_empty_orbital": {"eV": 2.21, "percent_on_the_guest": 1}}, "+3": {"is_settled": false, "nearest_atoms_Å": {"O": [2.27, 2.35, 2.56, 2.57, 2.58, 2.63]}, "guest_off_its_site_Å": 0.95, "largest_move_of_a_host_atom_Å": 1.26, "the_cell's_moment_μB": 1, "moment_on_the_guest_μB": 0.01, "highest_filled_orbital": {"eV": 0.27, "percent_on_the_guest": 1}, "lowest_empty_orbital": {"eV": 2.37, "percent_on_the_guest": 1}}, "+2": {"is_settled": false, "nearest_atoms_Å": {"O": [2.26, 2.26, 2.56, 2.57, 2.68, 2.68]}, "guest_off_its_site_Å": 0.82, "largest_move_of_a_host_atom_Å": 1.24, "the_cell's_moment_μB": 0, "highest_filled_orbital": {"eV": 0.33, "percent_on_the_guest": 0}, "lowest_empty_orbital": {"eV": 5.59, "percent_on_the_guest": 9}}, "0": {"is_settled": false, "nearest_atoms_Å": {"O": [2.18, 2.2, 2.28, 2.42]}, "guest_off_its_site_Å": 0.8, "largest_move_of_a_host_atom_Å": 1.43, "the_cell's_moment_μB": 0, "highest_filled_orbital": {"eV": 0.46, "percent_on_the_guest": 0}, "lowest_empty_orbital": {"eV": 5.9, "percent_on_the_guest": 7}}, "-2": {"is_settled": false, "nearest_atoms_Å": {"O": [2.16, 2.18, 2.19, 2.28]}, "guest_off_its_site_Å": 0.72, "largest_move_of_a_host_atom_Å": 0.97, "the_cell's_moment_μB": 0, "highest_filled_orbital": {"eV": 1.11, "percent_on_the_guest": 5}, "lowest_empty_orbital": {"eV": 7.17, "percent_on_the_guest": 1}}}}, "DD-RSH-CAM": {"moments_and_shares": "Hirshfeld's and Voronoi's, in our DFT code", "by_charge": {"+4": {"is_settled": false, "nearest_atoms_Å": {"O": [2.36, 2.36, 2.51, 2.51, 2.58, 2.59, 2.89, 2.89]}, "guest_off_its_site_Å": 1.06, "largest_move_of_a_host_atom_Å": 1.28, "the_cell's_moment_μB": 2, "moment_on_the_guest_μB": 0.02, "highest_filled_orbital": {"eV": 0.08, "percent_on_the_guest": 0}, "lowest_empty_orbital": {"eV": 4.56, "percent_on_the_guest": 2}}, "+3": {"is_settled": false, "nearest_atoms_Å": {"O": [2.27, 2.35, 2.57, 2.57, 2.6, 2.63]}, "guest_off_its_site_Å": 0.94, "largest_move_of_a_host_atom_Å": 1.28, "the_cell's_moment_μB": 1, "moment_on_the_guest_μB": 0.01, "highest_filled_orbital": {"eV": 0.32, "percent_on_the_guest": 1}, "lowest_empty_orbital": {"eV": 4.77, "percent_on_the_guest": 2}}, "+2": {"is_settled": false, "nearest_atoms_Å": {"O": [2.26, 2.26, 2.58, 2.59, 2.7, 2.7]}, "guest_off_its_site_Å": 0.79, "largest_move_of_a_host_atom_Å": 1.26, "the_cell's_moment_μB": 0, "highest_filled_orbital": {"eV": 0.37, "percent_on_the_guest": 0}, "lowest_empty_orbital": {"eV": 7.46, "percent_on_the_guest": 11}}, "+1": {"is_settled": false, "nearest_atoms_Å": {"O": [2.23, 2.26, 2.27, 2.45, 2.72]}, "guest_off_its_site_Å": 0.78, "largest_move_of_a_host_atom_Å": 1.38, "the_cell's_moment_μB": 1, "moment_on_the_guest_μB": 0.04, "highest_filled_orbital": {"eV": 0.34, "percent_on_the_guest": 0}, "lowest_empty_orbital": {"eV": 5.15, "percent_on_the_guest": 6}}, "0": {"is_settled": false, "nearest_atoms_Å": {"O": [2.17, 2.19, 2.27, 2.44]}, "guest_off_its_site_Å": 0.77, "largest_move_of_a_host_atom_Å": 1.44, "the_cell's_moment_μB": 0, "highest_filled_orbital": {"eV": 0.48, "percent_on_the_guest": 0}, "lowest_empty_orbital": {"eV": 7.69, "percent_on_the_guest": 8}}, "-2": {"is_settled": false, "nearest_atoms_Å": {"O": [2.15, 2.17, 2.18, 2.26]}, "guest_off_its_site_Å": 0.69, "largest_move_of_a_host_atom_Å": 0.96, "the_cell's_moment_μB": 0, "highest_filled_orbital": {"eV": 1.19, "percent_on_the_guest": 5}, "lowest_empty_orbital": {"eV": 8.8, "percent_on_the_guest": 1}}}}}, "structure": {"host": {"relaxed_in": "r²SCAN", "relaxed_by": "our DFT code", "origin_choice": 2, "cell": {"a": 6.581, "c": 5.971}, "sites": [["Hf", "4a", 0, 0.75, 0.125], ["Si", "4b", 0, 0.25, 0.375], ["O", "16h", 0, 0.0654, 0.1948]], "starting_structure": "a measured one from the Crystallography Open Database"}, "defect_in_r²SCAN": {"supercell_vectors_Å": [[6.581, -6.581, 5.971], [6.581, 6.581, 5.971], [-6.581, -6.581, 5.971]], "the_16_nearest_atoms_from_the_guest_by_charge_Å": {"+4, not settled": [["O", -0.76, -1.86, -1.21], ["O", -1.86, -0.75, 1.22], ["O", -0.85, 0.97, -2.17], ["O", 0.97, -0.85, 2.17], ["O", 2.48, 0.45, -0.42], ["O", 0.45, 2.48, 0.42], ["O", 1.27, -0.79, -2.5], ["O", -0.79, 1.27, 2.5], ["Si", 2.57, -0.76, -1.53], ["Si", -0.77, 2.58, 1.53], ["O", 2.54, -1.92, -0.39], ["O", -1.93, 2.55, 0.39], ["Hf", 2.92, -0.76, 1.38], ["Hf", -0.76, 2.92, -1.38], ["Hf", -0.77, -0.94, -3.17], ["Hf", -0.94, -0.76, 3.17]], "+3, not settled": [["O", -0.67, -1.82, -1.25], ["O", -1.83, -0.65, 1.25], ["O", -0.78, 1.03, -2.16], ["O", 1.03, -0.79, 2.17], ["O", 2.53, 0.52, -0.42], ["O", 0.51, 2.53, 0.41], ["O", 1.37, -0.69, -2.55], ["O", -0.7, 1.38, 2.55], ["Si", 2.63, -0.68, -1.54], ["Si", -0.69, 2.64, 1.54], ["O", 2.6, -1.85, -0.39], ["O", -1.86, 2.62, 0.4], ["Hf", -0.71, -0.89, -3.13], ["Hf", -0.9, -0.7, 3.13], ["Hf", 2.98, -0.69, 1.38], ["Hf", -0.69, 2.99, -1.38]], "+2, not settled": [["O", -0.6, -1.76, -1.31], ["O", -1.77, -0.59, 1.31], ["O", -0.7, 1.1, -2.15], ["O", 1.1, -0.71, 2.17], ["O", 2.59, 0.59, -0.41], ["O", 0.58, 2.59, 0.41], ["O", 1.47, -0.59, -2.59], ["O", -0.6, 1.48, 2.59], ["Si", 2.7, -0.6, -1.55], ["Si", -0.61, 2.71, 1.55], ["O", 2.66, -1.77, -0.4], ["O", -1.78, 2.68, 0.4], ["Hf", -0.63, -0.85, -3.11], ["Hf", -0.86, -0.62, 3.12], ["Hf", 3.05, -0.61, 1.38], ["Hf", -0.62, 3.05, -1.37]], "+1, not settled": [["O", 1.11, -0.91, 1.73], ["O", -1.57, -0.76, 1.42], ["O", -0.34, -1.91, -1.21], ["O", -0.49, 1.01, -2.16], ["O", 0.84, 2.52, 0.53], ["O", 2.78, 0.45, -0.29], ["O", -1.52, 2.49, 0.52], ["O", -0.33, 1.34, 2.69], ["Si", -0.35, 2.58, 1.66], ["O", 1.71, -0.75, -2.48], ["Hf", -0.36, -1.0, -3.03], ["Hf", -0.37, 2.94, -1.27], ["Hf", -0.47, -0.79, 3.16], ["Si", 2.93, -0.76, -1.4], ["O", -3.5, 0.49, -0.33], ["O", 2.97, -1.95, -0.29]], "0, not settled": [["O", 0.92, 1.28, -1.52], ["O", 0.9, -1.33, -1.51], ["O", 1.96, -0.02, 1.19], ["O", -0.99, -0.16, 2.18], ["O", -2.49, 1.15, -0.57], ["O", -2.47, -1.21, -0.57], ["O", -1.3, -0.03, -2.72], ["Si", -2.55, -0.03, -1.71], ["O", -0.44, 3.09, 0.26], ["Hf", -2.9, -0.04, 1.22], ["Hf", 1.04, -0.02, 3.0], ["O", -0.44, -3.15, 0.27], ["Hf", 0.85, -0.04, -3.13], ["O", 0.79, 2.03, 2.44], ["O", 0.85, -2.11, 2.45], ["Si", 0.8, 3.22, 1.32]], "-1, not settled": [["O", -1.08, -1.1, 1.5], ["O", 0.54, 0.91, -1.92], ["O", 1.57, -0.78, 1.37], ["O", 0.32, -1.88, -1.29], ["O", -0.87, 2.54, 0.42], ["O", -2.79, 0.47, -0.36], ["O", 0.25, 1.34, 2.57], ["O", 1.5, 2.53, 0.44], ["Si", 0.31, 2.6, 1.55], ["Hf", 0.3, -0.81, 3.04], ["O", -1.76, -0.73, -2.56], ["Hf", 0.33, -0.83, -3.08], ["Hf", 0.34, 2.84, -1.44], ["Si", -2.96, -0.74, -1.45], ["Hf", -2.98, -0.77, 1.66], ["O", 3.49, 0.52, -0.42]], "-2, not settled": [["O", 1.07, 1.18, -1.47], ["O", -0.95, -0.3, 1.96], ["O", 0.84, -1.5, -1.38], ["O", 1.87, -0.21, 1.32], ["O", -2.54, 0.99, -0.4], ["O", -1.34, -0.16, -2.52], ["O", -2.53, -1.41, -0.42], ["O", -0.48, 2.91, 0.4], ["Si", -2.6, -0.21, -1.51], ["Hf", 0.8, -0.2, -3.03], ["Hf", -2.79, -0.23, 1.49], ["Hf", 0.75, -0.22, 3.13], ["O", 0.72, 1.88, 2.61], ["O", -0.52, -3.38, 0.44], ["Si", 0.73, 3.06, 1.49], ["Hf", 0.76, 3.06, -1.61]]}}}, "notes": {"on all the methods": ["Charges from +4 to −2 were calculated, in a supercell of 96 atoms whose images lie 11.1 Å apart. There, at one mean-value k-point, away from Γ, VASP relaxed 25 defect structures with PBEsol, and then, with r²SCAN, the best at each charge that the defect held. A relaxation stops, often at its first step in the second functional, once it is predicted to gain under 4 meV more in the first or 8 meV in the second (16 after its first step), and that gain is counted. One that runs out of steps may have up to 50 meV left. The size correction (after Kumagai and Oba) uses a static permittivity of 11.6.", "At a charge of +4 at least one starting structure didn't settle, or moved atoms too far out for this cell, and is left out.", "This Sr has no valence electron left to give once the defect's charge is −2, so at 0 and +2 the further holes are on the host's atoms.", "Only the nearest neighbours are listed, so longer bonds may be left out.", "Every value leaves out spin–orbit coupling, which in r²SCAN hardly changes the host's gap.", "The host was relaxed with its symmetry kept. On a coarser k-mesh that both codes took, VASP's gap with the supercell's PAW files differs from our DFT code's in HSE06 by −0.108 eV (−1.5%), and in DD-RSH-CAM by −0.195 eV (−2.2%). The conduction-band bottom is set by our DFT code's gap, so depths below it from VASP's cells would change by as much against VASP's own.", "DD-RSH-CAM's share of exact exchange comes from the electronic permittivity in r²SCAN, and wasn't made self-consistent. Fitted to the screening in the random-phase approximation on r²SCAN's bands, its inverse range is 1.49 Å⁻¹.", "The search can miss a lower structure. In the quickest 59 settled defects of a random sample, twelve further random starting structures at each charge that they held lowered the least energy at some Fermi level by over 0.1 eV in 8, in r²SCAN's first supercell, and by up to 1.3 eV (26% of that gap). This record's search had no such random structures.", "To scale any error here, 0.1 eV is 1.4% of this crystal's gap in HSE06. The tests and other runs of ours that the methods' notes cite mostly used earlier builds of the programs."], "on r²SCAN": ["The band edges are HSE06's, by our DFT code, 7.2 eV apart, with the top placed by VASP. Aligned by the mean electrostatic potential, HSE06's valence-band top lies 0.82 eV below r²SCAN's, and its conduction-band bottom 0.48 eV above r²SCAN's, whose gap is 5.95 eV with the supercell's settings. Unless it is said below, a deep level stays put while those edges move, so its depth changes by that edge's shift.", "The defect's levels aren't settled, since at a charge of +4 a run didn't finish or didn't settle.", "The study goes on without counting those runs of the defect, so none of the numbers below is settled. As the Fermi level rises through the gap, the defect's charge goes from +4 to +3, then +2, then +1, then 0, then −1, then −2. (+4/+3) lies 0.44 eV above the valence-band top and 6.81 eV below the conduction-band bottom. (+3/+2) lies 0.59 eV above the valence-band top and 6.65 eV below the conduction-band bottom. (+2/+1) lies 1.21 eV above the valence-band top and 6.03 eV below the conduction-band bottom. (+1/0) lies 1.47 eV above the valence-band top and 5.78 eV below the conduction-band bottom. (0/−1) isn't settled: it comes out 2.17 eV above the valence-band top and 5.07 eV below the conduction-band bottom, but would move towards the trapped hole's level by as much as that one is too deep. The crossing (0/−2) doesn't depend on that, and lies 2.58 eV above the valence-band top. (−1/−2) lies 2.99 eV above the valence-band top and 4.25 eV below the conduction-band bottom: its hole traps itself on a pair of O that were 2.29 Å apart. That comes from the closed shell's own orbital, counted from the band edge, which avoids the self-interaction that spreads such a carrier. This level moves with that edge, so HSE06's shift is no part of its depth.", "At a charge of −2, it has 4 O at 2.17 to 2.30 Å, where Si had 4 O at 1.62 Å, and lies 0.7 Å off the site, and 2 O atoms have moved 0.9 to 1.0 Å away from the defect's site. At a charge of 0, it has 4 O at 2.19 to 2.40 Å, where Si had 4 O at 1.62 Å, and lies 0.8 Å off the site, and one O atom has moved 1.4 Å away from the defect's site, and two O have formed a bond of 1.47 Å. At a charge of +1, with one unpaired electron and 84% of the atoms' spin on two O, it has 5 O at 2.25 to 2.70 Å, where Si had 4 O at 1.62 Å, and lies 0.8 Å off the site, and one O atom has moved 1.3 Å away from the defect's site, and two O have formed a bond of 1.48 Å. At a charge of +2, it has 6 O at 2.28 to 2.69 Å, where Si had 4 O at 1.62 Å, and lies 0.8 Å off the site, and 2 O atoms have moved 1.2 Å away from the defect's site, and two O have formed a bond of 1.49 Å. At a charge of +3, with one unpaired electron and 69% of the atoms' spin on two O, it has 6 O at 2.31 to 2.62 Å, where Si had 4 O at 1.62 Å, and lies 0.9 Å off the site, and 2 O atoms have moved 1.2 Å away from the defect's site, and two O have formed a bond of 1.49 Å. At a charge of −1 the defect has the trapped hole. It is shared by two O, which close from 2.29 to 2.01 Å and hold 44% and 37% of its orbital.", "Where the energy is below zero, the defect would form until it had moved the Fermi level.", "At a charge of −1 the defect can capture an electron from the conduction-band bottom, which frees 4.25 eV. Its luminescence isn't settled, since its levels aren't, so these numbers are only for information. The atoms then move, by 3.1 amu^½ Å in mass-weighted distance, and give 1.53 eV to phonons, so the emission peaks at 2.72 eV. Of that relaxation, 0.38 eV is the correction for the cell's size, mostly for the ions' polarisation beyond it. The motion and its forces are only those within the cell. By the forces that set off that motion, the phonons' mean energy is 82 meV, and so the Huang–Rhys factor is 19. That makes the band 0.83 eV wide at half its height in the cold, and 0.87 eV at 300 K. The two states' parabolas cross 1.2 eV up, which is the classical barrier to capture without light. Any error in HSE06's gap passes into these energies.", "The chemical potentials rest on energies at 0 K in r²SCAN, by our DFT code, of the elements, the host and any competing phases, each relaxed within its symmetry and searched for lower magnetic states in small cells. Those phases were picked from lists of known and predicted crystals by earlier calculations and learned potentials' estimates, so one may have been missed. Unmeasured cells that seem to be only the host with a little of the guest weren't counted.", "The potentials depend on a compound of which our lists have no measured structure. If it isn't really so stable, the defect would usually cost less."], "on HSE06": ["The defect's levels aren't settled, since at a charge of +4 a run didn't finish or didn't settle. The study goes on without counting those runs of the defect, so none of the numbers below is settled.", "Our DFT code then relaxed the perfect cell and eight of the defect's structures in HSE06, on the same lattice. The perfect cell's atoms moved by up to 0.01 Å, which gained 0.07 eV, and the defect's structures were given the same moves beforehand. The valence-band top and the gap of 7.24 eV are HSE06's by our DFT code for the crystal's own cell, whose atoms were relaxed likewise, but on a k-mesh and with its symmetry kept. That hardly changed the gap.", "At each structure's end our DFT code searched for a lower electronic state, with the net spin free. The atoms were held in that search, so it can miss a state that is lower only once they have moved. For the states that count it found none more than 0.03 eV lower.", "As the Fermi level rises through the gap, the defect's charge goes from +4 to +3, then +2, then 0, then −2. (+4/+3) lies 0.35 eV above the valence-band top and 6.89 eV below the conduction-band bottom. (+3/+2) lies 0.58 eV above the valence-band top and 6.66 eV below the conduction-band bottom. (+2/0) lies 1.42 eV above the valence-band top and 5.82 eV below the conduction-band bottom. It takes more than one electron at once, but there the charge +1 lies 0.04 eV higher, so near that a negative U isn't shown. (0/−2) lies 2.69 eV above the valence-band top and 4.55 eV below the conduction-band bottom. It takes more than one electron at once, but there the charge −1 lies 0.06 eV higher, so near that a negative U isn't shown.", "Counting from the valence-band top, the study from r²SCAN's energies, in the same gap, has (+4/+3) at 0.44 eV; (+3/+2) at 0.59 eV; (+2/+1) at 1.21 eV; (+1/0) at 1.47 eV; (0/−1) unsettled at 2.17 eV; (−1/−2) at 2.99 eV. That study's energy at a charge of −1 isn't plain r²SCAN's, whose self-interaction tends to spread a carrier. The trapped hole's energy is taken from its orbital, as calculated in the same structure without that carrier.", "At a charge of −2, it has 4 O at 2.16 to 2.28 Å, where Si had 4 O at 1.62 Å, and lies 0.7 Å off the site, and 2 O atoms have moved 0.9 to 1.0 Å away from the defect's site. At a charge of 0, it has 4 O at 2.18 to 2.42 Å, where Si had 4 O at 1.62 Å, and lies 0.8 Å off the site, and one O atom has moved 1.4 Å away from the defect's site, and two O have formed a bond of 1.42 Å. At a charge of +2, it has 6 O at 2.26 to 2.68 Å, where Si had 4 O at 1.62 Å, and lies 0.8 Å off the site, and 2 O atoms have moved 1.2 Å away from the defect's site, and two O have formed a bond of 1.43 Å. At a charge of +3, with one unpaired electron and 82% of the atoms' spin on one O, it has 6 O at 2.27 to 2.63 Å, where Si had 4 O at 1.62 Å, and lies 0.9 Å off the site, and 2 O atoms have moved 1.2 to 1.3 Å away from the defect's site, and two O have formed a bond of 1.43 Å. At a charge of +4, with two unpaired electrons and 83% of the atoms' spin on two O, it has 6 O at 2.36 to 2.56 Å, where Si had 4 O at 1.62 Å, and lies 1.1 Å off the site, and 2 O atoms have moved 1.2 Å away from the defect's site, and two O have formed a bond of 1.45 Å.", "The defect's own relaxation in HSE06 gained 0.12 eV at +4, 0.41 eV at +3, 0.12 eV at +2, 0.08 eV at +1, 0.07 eV at 0, 0.04 eV at −1 and 0.02 eV at −2. With self-interaction taken out, the study in r²SCAN traps a hole 2.99 eV from the valence-band top, at a charge of −1. Methods can differ by half an eV or more on such a carrier, even on one structure.", "At a charge of 0 the defect can capture an electron from the conduction-band bottom, which frees 4.50 eV. Its luminescence isn't settled, since its levels aren't, so these numbers are only for information. The atoms then move, by 4.9 amu^½ Å in mass-weighted distance, and give 3.51 eV to phonons, so the emission peaks at 0.99 eV. Of that relaxation, 0.28 eV is the correction for the cell's size, mostly for the ions' polarisation beyond it. The motion and its forces are only those within the cell. By the forces that set off that motion, the phonons' mean energy is 57 meV, and so the Huang–Rhys factor is 62. That makes the band 1.05 eV wide at half its height in the cold, and 1.17 eV at 300 K. The two states' parabolas cross 0.07 eV up, which is the classical barrier to capture without light. Any error in HSE06's gap passes into these energies. This capture is at the level (0/−1), 2.75 eV above the valence-band top and 4.50 eV below the conduction-band bottom. That isn't among the levels above, since the state at a charge of −1 misses being stable by 0.06 eV where it comes nearest. In that state, with one unpaired electron and 87% of the atoms' spin on two O, it has 4 O at 2.15 to 2.29 Å, where Si had 4 O at 1.62 Å, and lies 0.8 Å off the site, and one O atom has moved 1.0 Å away from the defect's site."], "on DD-RSH-CAM": ["The defect's levels aren't settled, since at a charge of +4 a run didn't finish or didn't settle. The study goes on without counting those runs of the defect, so none of the numbers below is settled.", "Our DFT code then relaxed the perfect cell and eight of the defect's structures in DD-RSH-CAM, on the same lattice. The perfect cell's atoms moved by up to 0.01 Å, which gained 0.30 eV, and the defect's structures were given the same moves beforehand. The valence-band top and the gap of 8.89 eV are DD-RSH-CAM's by our DFT code for the crystal's own cell, whose atoms were relaxed likewise, but on a k-mesh and with its symmetry kept. That narrowed the gap by 0.03 eV. DD-RSH-CAM's share of exact exchange falls from 100% at short range to 27% at long range, which is the inverse of the crystal's electronic permittivity, and is half way between at 0.3 Å. Where a band edge is made of d levels whose shell isn't full, DD-RSH-CAM's gap can be far too wide: by 1 to 3 eV in the monoxides from MnO to NiO (Liu et al., 2020, J. Phys.: Condens. Matter 32, 015502). In our tests it is 0.7 eV too wide in TiO₂, whose shell is empty, and in LiCoO₂, whose cobalt has no moment, it is 6.5 eV where HSE06 gives 4.2.", "At each structure's end our DFT code searched for a lower electronic state, with the net spin free. The atoms were held in that search, so it can miss a state that is lower only once they have moved. For the states that count it found none more than 0.03 eV lower.", "It takes more than one electron at once, but there the charge −1 lies 0.03 eV higher, so near that a negative U isn't shown.", "Counting from the valence-band top, the study from r²SCAN's energies, in HSE06's gap of 7.2 eV, has (+4/+3) at 0.44 eV; (+3/+2) at 0.59 eV; (+2/+1) at 1.21 eV; (+1/0) at 1.47 eV; (0/−1) unsettled at 2.17 eV; (−1/−2) at 2.99 eV. That puts (+4/+3) 6.81 eV, (+3/+2) 6.65 eV, (+2/+1) 6.03 eV, (+1/0) 5.78 eV and (−1/−2) 4.25 eV below HSE06's conduction-band bottom. That study's energy at a charge of −1 isn't plain r²SCAN's, whose self-interaction tends to spread a carrier. The trapped hole's energy is taken from its orbital, as calculated in the same structure without that carrier.", "The defect's own relaxation in DD-RSH-CAM gained 0.25 eV at +4, 0.74 eV at +3, 0.22 eV at +2, 0.19 eV at +1, 0.13 eV at 0, 0.08 eV at −1 and 0.06 eV at −2. With self-interaction taken out, the study in r²SCAN traps a hole 2.99 eV from the valence-band top, at a charge of −1. Methods can differ by half an eV or more on such a carrier, even on one structure.", "At a charge of 0 the defect can capture an electron from the conduction-band bottom, which frees 5.10 eV. Its luminescence isn't settled, since its levels aren't, so these numbers are only for information. The atoms then move, by 14.0 amu^½ Å in mass-weighted distance, and give 3.72 eV to phonons, so the emission peaks at 1.38 eV. Of that relaxation, 0.28 eV is the correction for the cell's size, mostly for the ions' polarisation beyond it. The motion and its forces are only those within the cell. By the forces that set off that motion, the phonons' mean energy is 44 meV, and so the Huang–Rhys factor is 84. That makes the band 0.96 eV wide at half its height in the cold, and 1.15 eV at 300 K. The two states' parabolas cross 0.13 eV up, which is the classical barrier to capture without light. Any error in DD-RSH-CAM's gap passes into these energies. This capture is at the level (0/−1), 3.80 eV above the valence-band top and 5.10 eV below the conduction-band bottom. That isn't among the levels above, since the state at a charge of −1 misses being stable by 0.03 eV where it comes nearest."]}, "run_times": ["HSE06 single point, with a search for lower states, in our DFT code, 2 runs (96 atoms): 658 to 2,420 s each on 8 vCPUs (AMD EPYC, Intel Xeon).", "HSE06 relaxation, with a search for lower states, in our DFT code, 10 runs (96 atoms): 410 to 5,810 s each on 8 vCPUs (AMD EPYC, Intel Xeon).", "HSE06 band edges of the host in our DFT code (12 atoms): 18 s on 16 vCPUs (AMD EPYC).", "HSE06 relaxation of the host's own cell in our DFT code (12 atoms): 39 s on 8 vCPUs (AMD EPYC).", "HSE06 band edges of the host in our DFT code (12 atoms): 88 s on 8 vCPUs (Intel Xeon).", "DD-RSH-CAM single point, with a search for lower states, in our DFT code, 2 runs (96 atoms): 839 to 1,456 s each on 8 vCPUs (AMD EPYC).", "DD-RSH-CAM relaxation, with a search for lower states, in our DFT code, 10 runs (96 atoms): 620 to 13,675 s each on 8 vCPUs (AMD EPYC, Intel Xeon).", "DD-RSH-CAM band edges of the host in our DFT code (12 atoms): 33 s on 16 vCPUs (AMD EPYC).", "DD-RSH-CAM relaxation of the host's own cell in our DFT code (12 atoms): 637 s on 8 vCPUs (Intel Xeon).", "DD-RSH-CAM band edges of the host in our DFT code (12 atoms): 148 s on 8 vCPUs (Intel Xeon)."]}